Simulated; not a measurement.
{"formula": "GdGa", "space_group": "Cmcm", "property": "Bader charges", "method": {"name": "r²SCAN, with Bader's analysis of the density", "program": "our DFT code", "known_error": "In our tests on over 100 crystals, our DFT code's and VASP's mean charges of an element differed by 0.01 e in the median, and by about 0.3 e at most, in perchlorates, where our DFT code's match a calculation with all the electrons."}, "notes": ["A Bader charge is not an oxidation state: in a salt it's usually smaller, and in an alloy it also counts how the atoms share the space.", "Our own script averages the atoms' charges, and gives any maximum of the density on a bond between two like atoms of a non-metal or metalloid to those atoms.", "Electrons between the atoms, as in an electride, count as an atom's unless the density has a maximum there.", "The remaining notes are on the crystal's structure and ground state.", "r²SCAN can choose the wrong magnetic order in a metal."], "caution": "The crystal's structure or ground state is in some doubt; see the notes after the results.", "values": {"mean_charges_e": {"Gd": 1.34, "Ga": -1.34}, "mean_basin_volumes_Å3": {"Gd": 21.2, "Ga": 27.6}}, "structure": {"cell": {"a": 4.252, "b": 11.096, "c": 4.137}, "sites": [["Gd", "4c", 0, 0.1442, 0.25], ["Ga", "4c", 0, 0.4304, 0.25]], "relaxed_in": "r²SCAN", "starting_structure": "a calculated one from the Materials Project"}, "ground_state": {"method": "r²SCAN", "program": "our DFT code", "energy_above_hull_meV_per_atom": 0, "magnetic_order": "ferromagnetic"}, "notes_on_the_results": {"notes": ["The remaining notes are on the crystal's structure and ground state.", "Learned potentials relaxed some other structures of this formula and put them higher, and DFT didn't calculate them, so one may still be lower."]}, "run_times": {"this_property": ["Our DFT code, r²SCAN single point with Bader charges (4 atoms, 2,048 k-points, spin-polarised): 37 s on 16 vCPUs (AMD EPYC)."]}}